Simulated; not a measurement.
{"series": "Ions by the loss of NO from M(CO)(NO), in the gas", "what_changes": "the central atom, M", "about": "These values are gathered from the members' own records, and the series may have further members that aren't given here. A pair of members is compared in the methods that have both. The methods disagree on it if two put it in opposite orders, each by more than any stated margin, and it's otherwise too close to tell if one is within that margin. Signs are counted likewise. A percentage is null where the mean size is within the margin. Agreement between methods doesn't show that they're right.", "quantities": [{"quantity": "the threshold at 0 K of dissociative attachment, with the electron on what is lost, in eV", "methods_and_checks": ["A threshold is the least energy that an electron has to bring for the parts at rest, with no barrier or resonance calculated, and a negative one means that the step gives out energy. Single points in PySCF, in a triple-zeta basis with diffuse functions (quadruple zeta for CCSD(T)), on ωB97X-D3(BJ) structures, with a shared spin–orbit shift and, unless the value is vertical, zero-point energy. A member may never have been made. Each ion has the lowest form that any start reached. Other isomers weren't searched for, and may lie lower. Thresholds of attachment aren't checked against measurements."], "members": [{"member": "e⁻ + Mo(CO)(NO) → Mo(CO) + NO⁻", "note": "ωB97M-V is 0.60 eV from CCSD(T) for this value, so the main value is unsure. CCSD(T) is unsure, since its triples move it by 0.79 eV for this value. Its own record has more doubts.", "ωB97M-V": 2.45, "PBE0-D3(BJ)": 2.69, "r²SCAN-D4": 2.96, "B2GP-PLYP-D3(BJ)": 2.78, "CCSD(T)": 3.05}, {"member": "e⁻ + W(CO)(NO) → W(CO) + NO⁻", "note": "ωB97M-V is 0.52 eV from CCSD(T) for this value, so the main value is unsure. CCSD(T) is unsure, since its triples move it by 0.72 eV for this value. Its own record has more doubts.", "ωB97M-V": 3.03, "PBE0-D3(BJ)": 3.28, "r²SCAN-D4": 3.53, "B2GP-PLYP-D3(BJ)": 3.48, "CCSD(T)": 3.55}, {"member": "e⁻ + Fe(CO)(NO) → Fe(CO) + NO⁻", "note": "The methods disagree on the spin of Fe(CO): in CCSD(T) the triplet, at the anion's structure, is 0.06 eV below the relaxed quintet that is given, in electronic energy. The methods disagree on the spin of Fe(CO): the triplet is lower in ωB97M-V, by up to 0.18 eV. The relaxed Fe(CO) is taken as the quintet in every method. The double hybrid lies 0.66 eV outside the other functionals' range for this value. Either side may be wrong, as where one determinant describes a species badly. Its own record has more doubts.", "ωB97M-V": 2.18, "PBE0-D3(BJ)": 2.11, "r²SCAN-D4": 2.5, "B2GP-PLYP-D3(BJ)": 1.45, "CCSD(T)": 2.3}, {"member": "e⁻ + Co(CO)(NO) → Co(CO) + NO⁻", "note": "In ωB97M-V, Co(CO)(NO) is a mixture of spins (⟨S²⟩ is 1.46, against 0.00 for a pure singlet), and no energy is corrected for that. In ωB97M-V, Co(CO) is a mixture of spins (⟨S²⟩ is 0.99, against 0.75 for a pure doublet), and no energy is corrected for that.", "ωB97M-V": 1.78, "PBE0-D3(BJ)": 1.97, "r²SCAN-D4": 2.31, "B2GP-PLYP-D3(BJ)": 1.86, "CCSD(T)": 2.06}, {"member": "e⁻ + Rh(CO)(NO) → Rh(CO) + NO⁻", "note": "ωB97M-V is 0.85 eV from CCSD(T) for this value, so the main value is unsure. CCSD(T) is unsure, since its triples move it by 0.82 eV for this value.", "ωB97M-V": 1.65, "PBE0-D3(BJ)": 2.1, "r²SCAN-D4": 2.61, "B2GP-PLYP-D3(BJ)": 2.72, "CCSD(T)": 2.5}, {"member": "e⁻ + Ir(CO)(NO) → Ir(CO) + NO⁻", "note": "ωB97M-V is 0.67 eV from CCSD(T) for this value, so the main value is unsure. CCSD(T) is unsure, since its triples move it by 0.71 eV for this value.", "ωB97M-V": 1.93, "PBE0-D3(BJ)": 2.39, "r²SCAN-D4": 2.73, "B2GP-PLYP-D3(BJ)": 2.95, "CCSD(T)": 2.6}], "agreement": {"margin": 0.05, "all methods": {"on_each_member's_sign": {"agree": 6, "disagree": 0}, "on_each_pair's_order": {"agree": 10, "disagree": 5}}, "PBE0-D3(BJ) against ωB97M-V": {"on_each_member's_sign": {"agree": 6, "disagree": 0}, "on_each_pair's_order": {"agree": 12, "disagree": 2, "too_close_to_tell": 1}, "mean_difference": 0.253, "mean_absolute_difference_as_percent_of_the_mean_size": 12.7, "mean_absolute_difference_in_changes_between_members_as_percent_of_their_mean_size": 37.6}, "r²SCAN-D4 against ωB97M-V": {"on_each_member's_sign": {"agree": 6, "disagree": 0}, "on_each_pair's_order": {"agree": 12, "disagree": 3}, "mean_difference": 0.603, "mean_absolute_difference_as_percent_of_the_mean_size": 27.8, "mean_absolute_difference_in_changes_between_members_as_percent_of_their_mean_size": 45.0}, "B2GP-PLYP-D3(BJ) against ωB97M-V": {"on_each_member's_sign": {"agree": 6, "disagree": 0}, "on_each_pair's_order": {"agree": 10, "disagree": 5}, "mean_difference": 0.37, "mean_absolute_difference_as_percent_of_the_mean_size": 28.3, "mean_absolute_difference_in_changes_between_members_as_percent_of_their_mean_size": 130.3}, "CCSD(T) against ωB97M-V": {"on_each_member's_sign": {"agree": 6, "disagree": 0}, "on_each_pair's_order": {"agree": 12, "disagree": 3}, "mean_difference": 0.507, "mean_absolute_difference_as_percent_of_the_mean_size": 23.3, "mean_absolute_difference_in_changes_between_members_as_percent_of_their_mean_size": 53.5}}}, {"quantity": "the threshold at 0 K of dissociative ionisation, in eV", "methods_and_checks": ["A threshold is the least energy that an electron has to bring for the parts at rest, with no barrier or resonance calculated, and a negative one means that the step gives out energy. Single points in PySCF, in a triple-zeta basis with diffuse functions (quadruple zeta for CCSD(T)), on ωB97X-D3(BJ) structures, with a shared spin–orbit shift and, unless the value is vertical, zero-point energy. A member may never have been made. Each ion has the lowest form that any start reached. Other isomers weren't searched for, and may lie lower. The check that follows covers only the members that are marked as within it. On 16 measured thresholds of dissociative ionisation (of halomethanes, three hydrides and three carbonyls), ωB97M-V is off by a mean of 0.25 eV (2.1%), which passes the limit of 3% that was set beforehand, as do its trends."], "members": [{"member": "e⁻ + Mo(CO)(NO) → Mo(CO)⁺ + NO + 2 e⁻", "note": "ωB97M-V is 0.65 eV from CCSD(T) for this value, so the main value is unsure. CCSD(T) is unsure, since its triples move it by 1.15 eV for this value. Its own record has more doubts.", "ωB97M-V": 8.68, "PBE0-D3(BJ)": 9.35, "r²SCAN-D4": 9.89, "B2GP-PLYP-D3(BJ)": 9.06, "CCSD(T)": 9.34}, {"member": "e⁻ + Fe(CO)(NO) → Fe(CO)⁺ + NO + 2 e⁻", "note": "ωB97M-V is 0.42 eV from CCSD(T) for this value, so the main value is unsure. CCSD(T) is unsure, since its triples move it by 0.66 eV for this value. Its own record has more doubts.", "ωB97M-V": 8.59, "PBE0-D3(BJ)": 9.02, "r²SCAN-D4": 9.85, "B2GP-PLYP-D3(BJ)": 8.12, "CCSD(T)": 9.01}, {"member": "e⁻ + Co(CO)(NO) → Co(CO)⁺ + NO + 2 e⁻", "note": "ωB97M-V is 0.51 eV from CCSD(T) for this value, so the main value is unsure. CCSD(T) is unsure, since its triples move it by 0.78 eV for this value. Its own record has more doubts.", "ωB97M-V": 8.5, "PBE0-D3(BJ)": 8.96, "r²SCAN-D4": 9.88, "B2GP-PLYP-D3(BJ)": 8.57, "CCSD(T)": 9.01}, {"member": "e⁻ + Rh(CO)(NO) → Rh(CO)⁺ + NO + 2 e⁻", "note": "ωB97M-V is 0.93 eV from CCSD(T) for this value, so the main value is unsure. CCSD(T) is unsure, since its triples move it by 1.27 eV for this value.", "ωB97M-V": 9.44, "PBE0-D3(BJ)": 10.09, "r²SCAN-D4": 10.85, "B2GP-PLYP-D3(BJ)": 10.76, "CCSD(T)": 10.37}, {"member": "e⁻ + Ir(CO)(NO) → Ir(CO)⁺ + NO + 2 e⁻", "note": "ωB97M-V is 0.84 eV from CCSD(T) for this value, so the main value is unsure. CCSD(T) is unsure, since its triples move it by 1.07 eV for this value.", "ωB97M-V": 10.45, "PBE0-D3(BJ)": 11.15, "r²SCAN-D4": 11.76, "B2GP-PLYP-D3(BJ)": 11.77, "CCSD(T)": 11.29}], "agreement": {"margin": 0.05, "all methods": {"on_each_member's_sign": {"agree": 5, "disagree": 0}, "on_each_pair's_order": {"agree": 7, "disagree": 1, "too_close_to_tell": 2}}, "PBE0-D3(BJ) against ωB97M-V": {"on_each_member's_sign": {"agree": 5, "disagree": 0}, "on_each_pair's_order": {"agree": 10, "disagree": 0}, "mean_difference": 0.582, "mean_absolute_difference_as_percent_of_the_mean_size": 6.4, "mean_absolute_difference_in_changes_between_members_as_percent_of_their_mean_size": 15.8}, "r²SCAN-D4 against ωB97M-V": {"on_each_member's_sign": {"agree": 5, "disagree": 0}, "on_each_pair's_order": {"agree": 7, "disagree": 0, "too_close_to_tell": 3}, "mean_difference": 1.31, "mean_absolute_difference_as_percent_of_the_mean_size": 14.4, "mean_absolute_difference_in_changes_between_members_as_percent_of_their_mean_size": 10.9}, "B2GP-PLYP-D3(BJ) against ωB97M-V": {"on_each_member's_sign": {"agree": 5, "disagree": 0}, "on_each_pair's_order": {"agree": 9, "disagree": 1}, "mean_difference": 0.524, "mean_absolute_difference_as_percent_of_the_mean_size": 7.8, "mean_absolute_difference_in_changes_between_members_as_percent_of_their_mean_size": 101.7}, "CCSD(T) against ωB97M-V": {"on_each_member's_sign": {"agree": 5, "disagree": 0}, "on_each_pair's_order": {"agree": 9, "disagree": 0, "too_close_to_tell": 1}, "mean_difference": 0.672, "mean_absolute_difference_as_percent_of_the_mean_size": 7.4, "mean_absolute_difference_in_changes_between_members_as_percent_of_their_mean_size": 28.4}}}, {"quantity": "the threshold at 0 K of dissociative attachment, with the electron on what remains, in eV", "methods_and_checks": ["A threshold is the least energy that an electron has to bring for the parts at rest, with no barrier or resonance calculated, and a negative one means that the step gives out energy. Single points in PySCF, in a triple-zeta basis with diffuse functions (quadruple zeta for CCSD(T)), on ωB97X-D3(BJ) structures, with a shared spin–orbit shift and, unless the value is vertical, zero-point energy. A member may never have been made. Each ion has the lowest form that any start reached. Other isomers weren't searched for, and may lie lower. Thresholds of attachment aren't checked against measurements."], "members": [{"member": "e⁻ + Mo(CO)(NO) → Mo(CO)⁻ + NO", "note": "The methods disagree on the spin of Mo(CO)⁻: the doublet is lower in B2GP-PLYP-D3(BJ), by up to 0.11 eV. The relaxed Mo(CO)⁻ is taken as the quartet in every method. CCSD(T) is unsure, since its triples move it by 0.62 eV for this value. Its own record has more doubts.", "ωB97M-V": 1.68, "PBE0-D3(BJ)": 2.15, "r²SCAN-D4": 2.5, "B2GP-PLYP-D3(BJ)": 2.06, "CCSD(T)": 2.02}, {"member": "e⁻ + Fe(CO)(NO) → Fe(CO)⁻ + NO", "note": "In ωB97M-V, Fe(CO)(NO) is a mixture of spins (⟨S²⟩ is 2.26, against 0.75 for a pure doublet), and no energy is corrected for that. In ωB97M-V, Fe(CO)⁻ is a mixture of spins (⟨S²⟩ is 4.17, against 3.75 for a pure quartet), and no energy is corrected for that.", "ωB97M-V": 1.32, "PBE0-D3(BJ)": 1.48, "r²SCAN-D4": 1.9, "B2GP-PLYP-D3(BJ)": 0.79, "CCSD(T)": 1.11}, {"member": "e⁻ + Co(CO)(NO) → Co(CO)⁻ + NO", "note": "In ωB97M-V, Co(CO)(NO) is a mixture of spins (⟨S²⟩ is 1.46, against 0.00 for a pure singlet), and no energy is corrected for that. In ωB97M-V, Co(CO)⁻ is a mixture of spins (⟨S²⟩ is 2.25, against 2.00 for a pure triplet), and no energy is corrected for that.", "ωB97M-V": 1.28, "PBE0-D3(BJ)": 1.37, "r²SCAN-D4": 1.6, "B2GP-PLYP-D3(BJ)": 1.12, "CCSD(T)": 1.1}, {"member": "e⁻ + Rh(CO)(NO) → Rh(CO)⁻ + NO", "ωB97M-V": 0.91, "PBE0-D3(BJ)": 1.12, "r²SCAN-D4": 1.49, "B2GP-PLYP-D3(BJ)": 1.2, "CCSD(T)": 1.05}, {"member": "e⁻ + Ir(CO)(NO) → Ir(CO)⁻ + NO", "ωB97M-V": 1.14, "PBE0-D3(BJ)": 1.4, "r²SCAN-D4": 1.75, "B2GP-PLYP-D3(BJ)": 1.53, "CCSD(T)": 1.17}], "agreement": {"margin": 0.05, "all methods": {"on_each_member's_sign": {"agree": 5, "disagree": 0}, "on_each_pair's_order": {"agree": 5, "disagree": 5}}, "PBE0-D3(BJ) against ωB97M-V": {"on_each_member's_sign": {"agree": 5, "disagree": 0}, "on_each_pair's_order": {"agree": 8, "disagree": 0, "too_close_to_tell": 2}, "mean_difference": 0.238, "mean_absolute_difference_as_percent_of_the_mean_size": 18.8, "mean_absolute_difference_in_changes_between_members_as_percent_of_their_mean_size": 50.0}, "r²SCAN-D4 against ωB97M-V": {"on_each_member's_sign": {"agree": 5, "disagree": 0}, "on_each_pair's_order": {"agree": 8, "disagree": 1, "too_close_to_tell": 1}, "mean_difference": 0.582, "mean_absolute_difference_as_percent_of_the_mean_size": 46.0, "mean_absolute_difference_in_changes_between_members_as_percent_of_their_mean_size": 59.9}, "B2GP-PLYP-D3(BJ) against ωB97M-V": {"on_each_member's_sign": {"agree": 5, "disagree": 0}, "on_each_pair's_order": {"agree": 5, "disagree": 4, "too_close_to_tell": 1}, "mean_difference": 0.074, "mean_absolute_difference_as_percent_of_the_mean_size": 27.6, "mean_absolute_difference_in_changes_between_members_as_percent_of_their_mean_size": 138.4}, "CCSD(T) against ωB97M-V": {"on_each_member's_sign": {"agree": 5, "disagree": 0}, "on_each_pair's_order": {"agree": 6, "disagree": 2, "too_close_to_tell": 2}, "mean_difference": 0.024, "mean_absolute_difference_as_percent_of_the_mean_size": 14.2, "mean_absolute_difference_in_changes_between_members_as_percent_of_their_mean_size": 82.6}}}]}